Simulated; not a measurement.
{"material": "amorphous Si₆₉Ta₂₂Al₉ oxynitride with 19% N", "family": "silicate, aluminate and oxynitride glasses", "design": {"Al": 9, "Mg": 0, "Sr": 0, "La": 0, "Y": 0, "Sc": 0, "Ta": 22, "Ti": 0, "nitrogen": 19}, "nominal_atomic_percent": {"Si": 23.91, "Ta": 7.62, "Al": 3.12, "O": 52.93, "N": 12.42}, "method": "A learned potential (a NEP fitted to r²SCAN) cooled 16 melts of about 400 atoms from 3925 K at 7 K/ps in LAMMPS. Anions were kept from pairing in the melts, and any percentage of N in the name is of the anions. The densities and neighbours are the potential's, at 300 K, over the 16 that stayed amorphous. The mean coordination counts the anions around a cation, which lie within 2.4 Å of Al, 2.1 Å of Si and 2.6 Å of Ta, or 0.1 Å more for nitrogen. The neighbours are counted in the same way. The rest are means over small cells, which the potential quenched faster. r²SCAN in the DFT code relaxed the atoms without spin, in a cell whose volume the potential had set, and HSE06 was run on the result. A gap lies between a cell's highest filled and lowest empty levels at Γ, so tail and defect states count. The formation energy is from the elements' crystals and O₂ and N₂ molecules, with no correction. The quench is many orders of magnitude faster than any real melt's, and the glass has no hydrogen or pores, so a deposited film may be denser or lighter. This composition may crystallise, unmix or lose nitrogen when it is really melted.", "check_against_measurements": {"summary": "This method's density was compared with 56 measurements on bulk silicate, aluminate and oxynitride glasses, of which 23 were new after the potential's last refit. It was 4% low on average and 11% low at worst, in the only glass with Ta, and a change between two glasses was off by 3.7% (root mean square). Only one glass had Ti, and every one with nitrogen also had Mg, Sr, Sc, Y or La. The number density is the same quantity over the known mean mass, so it has the same errors. No deposited film was compared, and nor was any gap, formation energy or coordination number.", "properties": {"density": {"bar": "met", "least_change_taken_as_resolved": "8%"}, "number density": {"bar": "met", "least_change_taken_as_resolved": "8%"}}}, "density_g_per_cm3": {"mean": 3.644, "standard_error": 0.015}, "atoms_per_nm3": {"mean": 69.533, "standard_error": 0.325}, "mean_coordination": {"mean": 4.224, "standard_error": 0.005}, "formation_energy_ev_per_atom": {"mean": -2.495, "standard_error": 0.012}, "r2scan_gap_ev": {"mean": 2.717, "standard_error": 0.103}, "hse06_gap_ev": {"mean": 3.664, "standard_error": 0.101}, "each_glass_density_g_per_cm3": [3.656, 3.612, 3.573, 3.663, 3.692, 3.618, 3.65, 3.562, 3.74, 3.735, 3.75, 3.565, 3.619, 3.608, 3.652, 3.615], "neighbours": {"Al": {"O": {"number": 3.335, "distance_angstrom": 1.787}, "N": {"number": 0.755, "distance_angstrom": 1.882}}, "Si": {"O": {"number": 3.091, "distance_angstrom": 1.632}, "N": {"number": 0.91, "distance_angstrom": 1.725}}, "Ta": {"O": {"number": 3.467, "distance_angstrom": 1.975}, "N": {"number": 1.51, "distance_angstrom": 2.008}}}, "small_cells": {"asked": 6, "relaxed": 6, "with_hse06": 6, "whose_relaxation_ended_early": 0, "with_crystalline_order": 0}, "run_times": ["a learned potential's quench at 7 K/ps in LAMMPS, 4 melts to a run, 4 runs (398 to 401 atoms): 3,262 to 3,343 s each on 4 vCPUs (Intel Xeon).", "a learned potential's quench of 6 small cells in LAMMPS (78 atoms): 164 s on 4 vCPUs (Intel Xeon).", "r²SCAN relaxation, 6 runs (78 atoms): 30 to 196 s each on 16 vCPUs (AMD EPYC, Intel Xeon).", "r²SCAN single point, 6 runs (78 atoms): 5 to 26 s each on 16 vCPUs (AMD EPYC, Intel Xeon).", "HSE06 single point, 6 runs (78 atoms): 14 to 27 s each on 16 vCPUs (AMD EPYC, Intel Xeon)."]}